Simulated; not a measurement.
{"formula": "Cs3Eu2Cl7", "space_group": "I4/mmm", "property": "Mössbauer parameters", "of": {"nucleus": "151Eu"}, "method": {"name": "r²SCAN+rVV10", "program": "dft", "known_error": "In our tests its isomer shifts missed 26 measured ones by 1.3 mm/s on average, of a range of 14."}, "notes": ["The parameters are for atoms at rest. Velocities are for the γ ray of 21.54 keV. The coupling is eQVzz, for the ground level's tabulated quadrupole moment Q of +903 mb (Stone, IAEA, INDC(NDS)-0833, 2021).", "The isomer shift is against EuF₃, from the density at the nucleus by a straight line that is fitted to the measured shifts of 26 sites. It spreads the shifts of Eu(II) about half as widely again as they are measured. For Eu(III) it has held only in oxides and a fluoride. Beside Cl and Br, r²SCAN left that ion partly divalent, and its shift 4 mm/s too low. We haven't compared this nucleus's calculated couplings with measured ones.", "Spin–orbit coupling is left out, which can move the gradients at and beside Eu. In our tests it moved some heavy elements' by next to nothing, and Bi's in Bi₂Se₃ by over half.", "The gradients are those of the magnetic state, whose order, uneven filling of the orbitals or slight distortion can give a site a gradient or an asymmetry that the structure's symmetry forbids.", "The remaining notes are on the crystal's structure and ground state.", "r²SCAN can make the volume of a compound of divalent Eu 5% too small.", "r²SCAN puts europium's filled 4f states too high, so the real gap may be much wider than r²SCAN's.", "r²SCAN+rVV10 can choose the wrong magnetic order, or give one to a crystal that really has none."], "caution": "The crystal's structure or ground state is in some doubt; see the notes after the results.", "structure": {"cell": {"a": 5.559, "c": 28.191}, "sites": [["Cs", "2a", 0, 0, 0], ["Cs", "4e", 0, 0, 0.1813], ["Eu", "4e", 0, 0, 0.4], ["Cl", "2b", 0, 0, 0.5], ["Cl", "4e", 0, 0, 0.3008], ["Cl", "8g", 0, 0.5, 0.0952]], "relaxed_in": "r²SCAN+rVV10", "starting_structure": "a guess, made by putting other elements into another crystal's structure, and relaxing or resizing it with learned potentials"}, "values": {"sites": {"Eu": {"isomer_shift_mm_per_s": -13.0, "quadrupole_coupling_mm_per_s": -2.29, "Vzz_1e21_V_per_m2": -1.82, "asymmetry": 0, "Vzz_axis": "along c (towards a neighbouring Cl)"}}}, "ground_state": {"method": "r²SCAN+rVV10", "program": "dft", "energy_above_hull_meV_per_atom": 18, "magnetic_order": "ferromagnetic", "kind_of_order_is_decided_in_this_method": false}, "notes_on_the_results": {"notes": ["No hyperfine field is given, since in our tests at Eu and Gd its contact part was 3 to 8 times the whole measured field.", "The remaining notes are on the crystal's structure and ground state.", "The magnetic order is undecided, since the lowest states are too close to rank with confidence."]}, "run_times": {"this_property": ["r²SCAN+rVV10 single point with electric field gradients (12 atoms, 100 k-points, spin-polarised): 31 s on 16 vCPUs (Intel Xeon)."]}}